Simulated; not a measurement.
{"material": "amorphous Si₆₈H₂₄C₈ at 2.357 g/cm³", "family": "covalent amorphous films", "design": {"base": "Si", "second": "H", "second_percent": 24, "third": "C", "third_percent": 8, "fourth": null, "fourth_percent": 0, "packing": 105}, "nominal_atomic_percent": {"C": 8.0, "H": 24.0, "Si": 68.0}, "method": "One cell of this glass, which learned potentials quenched from the melt and DFT then relaxed. One cell's values scatter about the glass's. Springs hindered gas molecules from forming while it was hot, and where there is Si they also hinder any O from bonding to C or H. The density is an input. So fast a quench leaves far more dangling bonds than a real film has, and the composition may really crystallise or unmix. VASP then calculated the cells in r²SCAN+rVV10 at one k-point, without spin. A cell counts as relaxed if no force is over 0.15 eV/Å. A learned potential proposes how the ions follow a strain or a field, and directions in which it slides are pinned. That can leave one cell's modulus a fifth too high. The moduli are Voigt's averages, an upper bound. Neighbours are counted within 0.4 Å of the sum of their covalent radii but not across four-membered rings, and their means are over the atoms other than hydrogen. The mean bond length averages each kind of bond's median, and leaves out bonds to hydrogen. The formation energy is from the elements' crystals and molecules, whose runs had their own cutoff and k-meshes, with no correction. The electrons' responses are plain r²SCAN's. The spectrum is of independent electrons on a finer mesh, with the empty bands raised by HSE06's shift. The index is at 633 nm, from ε∞ in a finite field, with that spectrum's dispersion. A defect's absorption can pull a cell's index below √ε∞.", "check_against_measurements": {"summary": "Against measurements on deposited films, at their measured densities, this method's mean error, and its root-mean-square error in a change, were: Young's modulus 15% high and 31% (9 cases, and 4 with no value); index 31% high and 76% (10 cases, and 7 with no value); dielectric constant κ 4% low and 23% (13 cases, and 1 with no value). Over amorphous materials of all sorts, they were 1% high and 2% for 50 bond lengths, and 1% high and 13% for 53 coordination numbers. The index did no better than predicting no change. No formation energy or thermal conductivity was compared.", "properties": {"Young's modulus": {"bar": "missed, with an error in a change of 31%, against a bar of 22% and 143% for predicting no change", "least_change_taken_as_resolved": "37%"}, "dielectric constant κ": {"bar": "missed, with an error in a change of 23%, against a bar of 15% and 40% for predicting no change", "least_change_taken_as_resolved": "27%"}, "mean bond length": {"bar": "missed, with an error in a change of 2.7% among films, against a bar of 2% and 22% for predicting no change", "least_change_taken_as_resolved": "4%"}, "mean coordination number": {"bar": "missed, with an error in a change of 13% (15% among films), against a bar of 10% and 69% for predicting no change", "least_change_taken_as_resolved": "17%"}}, "failed": {"refractive index": "an error in a change of 76%, against a bar of 3.5% and 18% for predicting no change"}}, "caution": "Some of these results are doubtful; see the notes after them.", "atoms_in_the_cell": {"C": 9, "H": 30, "Si": 83}, "density_g_per_cm3": 2.357, "youngs_modulus_gpa": 105.889, "mean_coordination": 3.978, "mean_bond_length_angstrom": 2.295, "formation_energy_ev_per_atom": 0.201, "pressure_gpa": 5.717, "bulk_modulus_gpa": 81.784, "shear_modulus_gpa": 41.227, "hse06_gap_between_levels_at_gamma_ev": 0.539, "failures": ["It gave no response to a field. Its gap in r²SCAN is under 0.25 eV, which is too narrow for a finite field."], "structure_from_the_learned_potential": {"cubic_cell_side_angstrom": 12.027, "positions_angstrom": {"C": [[3.815, 11.858, 7.63], [1.064, 10.907, 0.572], [2.138, 11.272, 11.891], [2.306, 9.807, 9.189], [2.627, 0.656, 11.829], [2.744, 10.672, 3.394], [5.34, 0.962, 3.013], [5.467, 9.916, 1.508], [4.794, 10.234, 10.628]], "H": [[2.189, 11.155, 2.598], [5.154, 1.62, 0.371], [4.918, 11.0, 9.868], [4.487, 10.335, 1.728], [5.092, 9.31, 10.124], [11.08, 9.837, 2.474], [0.48, 11.614, 1.149], [3.562, 0.745, 11.278], [2.472, 1.842, 2.661], [3.598, 10.858, 7.294], [2.364, 11.031, 4.352], [3.03, 9.307, 8.551], [6.15, 10.154, 2.322], [5.619, 11.958, 2.835], [4.702, 9.012, 8.125], [1.919, 10.105, 6.442], [0.748, 9.873, 0.643], [4.701, 0.2, 7.122], [5.993, 1.594, 2.42], [2.801, 1.084, 0.792], [3.778, 10.983, 3.339], [0.26, 11.935, 3.06], [4.044, 11.842, 8.691], [6.644, 11.65, 9.276], [2.063, 10.758, 8.737], [1.417, 9.19, 9.223], [4.096, 1.452, 5.317], [11.785, 1.394, 1.531], [4.642, 10.987, 5.299], [4.322, 1.128, 2.667]], "Si": [[7.494, 8.516, 9.231], [10.671, 4.752, 9.439], [2.596, 6.407, 7.941], [11.586, 10.921, 8.491], [9.115, 1.334, 9.378], [9.248, 9.34, 6.073], [8.466, 8.062, 2.937], [9.699, 0.571, 11.511], [5.48, 1.485, 4.783], [0.711, 7.3, 7.032], [1.754, 4.227, 7.931], [0.376, 8.105, 3.65], [11.264, 9.714, 4.948], [0.026, 3.181, 6.597], [0.129, 5.236, 11.16], [3.155, 7.478, 1.59], [5.934, 6.835, 9.763], [6.995, 0.351, 6.123], [2.461, 7.849, 11.509], [0.556, 9.614, 6.792], [5.355, 3.508, 9.091], [0.174, 7.59, 11.311], [2.551, 8.813, 3.372], [11.746, 7.233, 1.593], [5.522, 9.794, 5.248], [11.705, 11.96, 4.422], [11.339, 4.589, 4.851], [9.462, 5.42, 5.88], [1.109, 1.362, 5.578], [7.926, 9.396, 11.281], [4.345, 6.521, 6.379], [10.71, 6.348, 7.725], [2.496, 1.104, 7.397], [0.675, 5.106, 1.455], [11.778, 3.471, 2.84], [9.79, 1.161, 4.185], [5.319, 8.055, 1.387], [7.019, 2.123, 10.045], [9.559, 2.769, 2.508], [0.908, 6.235, 4.923], [6.838, 4.998, 3.163], [8.549, 11.678, 2.939], [2.582, 4.671, 4.16], [1.776, 3.863, 10.213], [6.324, 4.509, 0.961], [8.945, 1.541, 6.305], [2.991, 9.967, 10.895], [6.383, 0.885, 11.906], [7.981, 3.655, 11.564], [6.333, 3.634, 4.947], [3.697, 3.084, 7.48], [8.245, 1.227, 1.199], [6.35, 6.602, 12.003], [8.547, 5.366, 10.084], [9.128, 4.876, 3.281], [9.59, 8.309, 8.297], [9.585, 6.459, 1.66], [11.453, 1.856, 0.151], [3.947, 4.402, 10.758], [8.547, 7.117, 11.679], [6.05, 10.593, 11.931], [1.336, 1.712, 10.952], [6.605, 6.902, 6.817], [10.993, 9.211, 10.023], [3.657, 6.605, 9.978], [4.215, 3.593, 0.869], [6.965, 5.123, 8.363], [9.452, 11.712, 7.772], [1.69, 2.557, 3.707], [4.297, 4.355, 5.658], [9.675, 9.913, 2.002], [5.994, 9.104, 7.417], [9.915, 10.333, 11.73], [4.364, 7.944, 4.584], [8.016, 3.738, 6.607], [7.21, 11.052, 8.04], [2.964, 5.217, 1.952], [6.245, 7.238, 3.317], [10.939, 2.598, 8.58], [0.659, 0.959, 8.912], [8.367, 7.359, 5.204], [7.627, 10.593, 4.79], [10.259, 3.892, 0.339]]}}, "structure_relaxed_by_dft": {"cubic_cell_side_angstrom": 12.027, "positions_angstrom": {"C": [[3.9, 11.943, 7.788], [1.069, 10.877, 0.601], [2.125, 11.244, 11.887], [2.295, 9.822, 9.162], [2.634, 0.623, 11.816], [2.814, 10.726, 3.391], [5.303, 0.94, 2.961], [5.464, 9.934, 1.467], [4.781, 10.155, 10.62]], "H": [[2.334, 11.234, 2.557], [5.121, 1.614, 0.278], [4.921, 10.784, 9.743], [4.493, 10.374, 1.7], [5.053, 9.146, 10.276], [10.915, 9.774, 2.584], [0.489, 11.578, 1.193], [3.575, 0.691, 11.26], [2.459, 1.888, 2.635], [3.775, 10.894, 7.558], [2.398, 11.107, 4.33], [3.013, 9.314, 8.517], [6.162, 10.129, 2.288], [5.651, 11.958, 2.762], [4.704, 8.97, 8.114], [1.96, 10.162, 6.41], [0.768, 9.836, 0.686], [4.784, 0.299, 7.279], [5.883, 1.627, 2.348], [2.827, 1.052, 0.78], [3.868, 10.979, 3.399], [0.421, 11.873, 3.019], [4.069, 0.053, 8.859], [6.627, 11.626, 9.27], [2.056, 10.785, 8.723], [1.401, 9.204, 9.196], [4.101, 1.446, 5.312], [11.835, 1.379, 1.563], [4.591, 10.998, 5.462], [4.259, 1.033, 2.654]], "Si": [[7.513, 8.481, 9.2], [10.678, 4.76, 9.422], [2.604, 6.411, 7.964], [11.562, 10.928, 8.47], [9.119, 1.352, 9.383], [9.268, 9.291, 6.005], [8.324, 8.045, 2.982], [9.712, 0.563, 11.519], [5.471, 1.474, 4.733], [0.762, 7.366, 7.056], [1.729, 4.243, 7.958], [0.403, 8.108, 3.66], [11.298, 9.726, 4.923], [0.062, 3.147, 6.605], [0.093, 5.203, 11.227], [3.095, 7.504, 1.577], [5.898, 6.835, 9.752], [7.001, 0.374, 6.089], [2.394, 7.841, 11.498], [0.596, 9.669, 6.77], [5.338, 3.527, 9.087], [0.124, 7.569, 11.298], [2.556, 8.867, 3.365], [11.716, 7.288, 1.603], [5.478, 9.82, 5.283], [11.778, 11.943, 4.337], [11.447, 4.64, 4.943], [9.53, 5.343, 5.939], [1.146, 1.333, 5.554], [7.935, 9.452, 11.216], [4.333, 6.504, 6.379], [10.775, 6.382, 7.743], [2.514, 1.089, 7.394], [0.652, 5.157, 1.522], [11.742, 3.547, 2.912], [9.83, 1.081, 4.087], [5.249, 8.075, 1.304], [7.013, 2.144, 9.983], [9.504, 2.828, 2.581], [1.005, 6.28, 4.979], [6.728, 5.005, 3.143], [8.484, 11.656, 2.88], [2.625, 4.688, 4.164], [1.759, 3.867, 10.237], [6.285, 4.503, 0.911], [9.016, 1.487, 6.209], [2.97, 9.948, 10.876], [6.367, 0.906, 11.83], [7.957, 3.667, 11.524], [6.381, 3.599, 4.933], [3.662, 3.102, 7.487], [8.209, 1.243, 1.161], [6.337, 6.61, 11.989], [8.551, 5.39, 10.065], [9.002, 4.94, 3.315], [9.598, 8.324, 8.254], [9.554, 6.513, 1.691], [11.478, 1.817, 0.185], [3.943, 4.39, 10.787], [8.536, 7.136, 11.675], [6.044, 10.611, 11.884], [1.346, 1.694, 10.948], [6.629, 6.862, 6.746], [10.979, 9.196, 9.991], [3.638, 6.591, 10.019], [4.17, 3.535, 0.895], [6.93, 5.169, 8.388], [9.447, 11.732, 7.755], [1.671, 2.582, 3.689], [4.338, 4.333, 5.661], [9.561, 9.853, 1.97], [5.999, 9.05, 7.405], [9.947, 10.323, 11.723], [4.325, 7.954, 4.6], [8.069, 3.635, 6.627], [7.209, 11.088, 8.012], [2.975, 5.236, 1.942], [6.096, 7.234, 3.229], [10.95, 2.601, 8.578], [0.663, 0.964, 8.906], [8.434, 7.25, 5.211], [7.596, 10.59, 4.776], [10.195, 3.799, 0.389]]}}, "notes_on_the_results": {"known_limit": "A later test found that the cells of amorphous Si₆₈H₂₄C₈ at 2.357 g/cm³ (a packing of 105) have partly unmixed. On average, Si is 95% of the atoms in a cell's richer half and 49% in the other, where a random mix would give about 75% and 61%. The means over the cells may therefore depend on their size, and needn't be a uniform film's. "}, "run_times": ["melt and quenches on learned NEPs in LAMMPS, and an anneal on PET-MAD-S 1.6, 6 runs (117 to 124 atoms): 3,238 to 3,885 s each on 4 vCPUs (Intel Xeon).", "r²SCAN+rVV10 relaxation in VASP, 6 runs (117 to 124 atoms): 470 to 1,177 s each on 16 vCPUs (AMD EPYC, Intel Xeon).", "r²SCAN response to a field in VASP, 3 runs (117 to 119 atoms): 1,779 to 2,422 s each on 16 vCPUs (AMD EPYC).", "r²SCAN+rVV10 force constants in VASP, 3 runs (117 to 119 atoms): 642 to 830 s each on 16 vCPUs (AMD EPYC, Intel Xeon).", "r²SCAN+rVV10 elastic constants in VASP, 6 runs (117 to 124 atoms): 979 to 1,602 s each on 16 vCPUs (AMD EPYC, Intel Xeon).", "HSE06 levels in VASP, 4 runs (117 to 122 atoms): 118 to 145 s each on 16 vCPUs (AMD EPYC, Intel Xeon).", "r²SCAN optical spectrum in VASP, 4 runs (117 to 122 atoms): 485 to 637 s each on 16 vCPUs (AMD EPYC, Intel Xeon).", "r²SCAN response to a field in VASP, with no result: 83 s on 16 vCPUs (AMD EPYC)."]}